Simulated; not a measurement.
{"formula": "CuMg3O4", "space_group": "Pm-3m", "property": "magnetic moments under pressure", "method": {"name": "r²SCAN, from cells of slightly less and more volume with the shape and atoms relaxed, at 0 K", "program": "dft", "known_error": "In our tests of r²SCAN on three strongly magnetic metals, the net moment's fall with pressure was within 12% of the measured one in two of them, but three times too small in YFe₂, and in 29 crystals whose d ln m/d ln V was 1 or more, another meta-GGA found no magnetic order in half, and typically differed by a factor of two in the rest."}, "notes": ["The remaining notes are on the crystal's structure and ground state.", "Without a U, r²SCAN can turn an insulating oxide or halide with moments into a metal.", "r²SCAN can give a metal moments that are too large, or that the real one lacks, and can choose the wrong order."], "caution": "The crystal's structure or ground state is in some doubt; see the notes after the results.", "values": {"log_moment_slope_with_log_volume": 0.97, "hydrostatic_bulk_modulus_GPa": 175}, "structure": {"cell": {"a": 4.199}, "sites": [["Cu", "1a", 0, 0, 0], ["Mg", "3c", 0, 0.5, 0.5], ["O", "1b", 0.5, 0.5, 0.5], ["O", "3d", 0.5, 0, 0]], "relaxed_in": "r²SCAN", "starting_structure": "a calculated one from the Materials Project"}, "ground_state": {"method": "r²SCAN", "program": "dft", "energy_above_hull_meV_per_atom": 30, "magnetic_order": "antiferromagnetic"}, "notes_on_the_results": {"notes": ["With 2% less and more volume (steps of 0.02 in ln V), and the shape and atoms relaxed, in the same magnetic order, the pressure changes by +3.65 and −3.36 GPa, which is a bulk modulus of 175 GPa.", "The integral of the spin density's size, which is 0.07 μB per atom, changes by −1.69% when squeezed and by +2.20% when stretched, so d ln m/d ln V is 0.97.", "The remaining notes are on the crystal's structure and ground state.", "In its magnetic order, a distortion strains the crystal by up to 0.3%, which is averaged out in the structure that is given."]}, "run_times": {"this_property": ["r²SCAN relaxation in a fixed cell, 7 runs (16 atoms, 576 k-points, spin-polarised, 1 step): 11 to 21 s each on 16 vCPUs (AMD EPYC), summing to 1.7 min."]}}